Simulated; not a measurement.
{"formula": "K2CoF4", "space_group": "C2/m", "property": "phonon spectrum", "method": {"name": "harmonic phonons by finite displacements in r²SCAN+U", "program": "The DFT code for the forces and phonopy 4.13 for the dynamical matrices, with our own scripts for the force constants, their interpolation and the sums", "known_error": "In our tests of r²SCAN on magnetic insulators, mostly with a U, the highest optical frequency at Γ, without any longitudinal shift, was typically 1% from the measured one and at worst 35% (17 crystals), and the entropy, which lacks the spins' part, up to 22% too low (4). Those tests had phonopy's usual interpolation, and not this one, which hasn't been tested against measurement. It's least sure for the softest sound waves, which it can make too stiff or too soft, and so for the displacements, above all in layers, chains or molecules."}, "notes": ["The force constants are from frozen waves at 9 distinct wavevectors, on a superlattice that is at least 11 Å across.", "The sums over the modes are given whether or not the crystal survives to each temperature, and leave out anharmonicity, thermal expansion and the spins' part.", "An instability between the calculated wavevectors could be missed, as could a weak one to a uniform strain.", "The Debye temperature is that of a Debye spectrum with the same mean frequency, and can lie far from the usual one, which rests on the sound waves.", "Wavevectors q are in the reciprocal axes of the conventional cell.", "The remaining notes are on the crystal's structure and ground state.", "In our tests on five chlorides and bromides, the gap in r²SCAN with a U was up to 1.5 eV too narrow. We have tested no fluoride, whose gap may be several eV too narrow.", "r²SCAN+U can choose the wrong magnetic order, or give one to a crystal that really has none.", "With a U, an order of the d orbitals can distort a crystal far more than it really does."], "caution": "Some of these results are doubtful; see the notes after them.", "structure": {"cell": {"a": 5.738, "b": 5.749, "c": 7.132, "beta": 113.69}, "sites": [["K", "4i", 0.3528, 0, 0.7103], ["Co", "2a", 0, 0, 0], ["F", "4e", 0.25, 0.25, 0], ["F", "4i", 0.1527, 0, 0.3111]], "relaxed_in": "r²SCAN+U (U = 2.3 eV on Co)", "starting_structure": "a calculated one from the Materials Project"}, "values": {"has_imaginary_modes": false, "highest_frequency_cm-1": 530, "optical_frequencies_at_gamma_cm-1": [105, 108, 117, 119, 149, 149, 154, 167, 169, 183, 192, 214, 227, 266, 367, 369, 449, 456], "frequencies_at_zone_boundary_cm-1": {"q = (0, 0, 1/2)": [42, 42, 91, 95, 109, 121, 123, 142, 142, 157, 161, 163, 171, 194, 216, 227, 283, 404, 432, 450, 456], "q = (1, 0, 0)": [71, 85, 94, 112, 119, 127, 127, 147, 147, 153, 175, 179, 222, 229, 252, 284, 299, 302, 339, 374, 521], "q = (1, 0, 1/2)": [75, 80, 94, 112, 121, 124, 127, 146, 153, 156, 169, 179, 224, 228, 250, 286, 297, 303, 339, 374, 521], "q = (1/2, 1/2, 1/2)": [90, 94, 95, 98, 100, 130, 132, 147, 161, 164, 177, 184, 194, 200, 234, 246, 311, 314, 384, 451, 480], "q = (1/2, 1/2, 0)": [91, 93, 95, 96, 102, 129, 130, 147, 161, 168, 173, 184, 192, 206, 232, 246, 312, 318, 381, 451, 480]}, "dispersion_cm-1": {"(ζ, 0, 0)": {"ζ = 0": [0, 0, 0, 105, 108, 117, 119, 149, 149, 154, 167, 169, 183, 192, 214, 227, 266, 367, 369, 449, 456], "ζ = 1/4*": [39, 49, 77, 107, 108, 126, 136, 138, 146, 165, 168, 174, 185, 201, 229, 242, 265, 354, 378, 444, 477], "ζ = 1/2*": [67, 87, 103, 111, 120, 124, 139, 140, 144, 157, 168, 174, 204, 213, 247, 256, 276, 325, 383, 409, 516], "ζ = 3/4*": [79, 82, 104, 116, 120, 128, 130, 140, 145, 157, 163, 177, 220, 235, 242, 280, 286, 304, 365, 378, 525], "ζ = 1": [71, 85, 94, 112, 119, 127, 127, 147, 147, 153, 175, 179, 222, 229, 252, 284, 299, 302, 339, 374, 521]}, "(0, ζ, 0)": {"ζ = 0": [0, 0, 0, 105, 108, 117, 119, 149, 149, 154, 167, 169, 183, 192, 214, 227, 266, 367, 369, 449, 456], "ζ = 1/4*": [32, 46, 72, 104, 112, 124, 136, 138, 145, 158, 175, 176, 186, 202, 216, 248, 262, 353, 371, 437, 480], "ζ = 1/2*": [60, 81, 107, 109, 115, 129, 133, 135, 148, 151, 178, 183, 209, 216, 233, 248, 276, 335, 372, 404, 515], "ζ = 3/4*": [73, 92, 98, 114, 121, 125, 127, 140, 143, 152, 179, 181, 226, 230, 238, 266, 284, 322, 361, 374, 525], "ζ = 1": [71, 85, 94, 112, 119, 127, 127, 147, 147, 153, 175, 179, 222, 229, 252, 284, 299, 302, 339, 374, 521]}, "(0, 0, ζ)": {"ζ = 0": [0, 0, 0, 105, 108, 117, 119, 149, 149, 154, 167, 169, 183, 192, 214, 227, 266, 367, 369, 449, 456], "ζ = 1/8*": [14, 14, 33, 103, 106, 118, 120, 147, 147, 156, 167, 171, 181, 192, 215, 227, 268, 368, 383, 449, 456], "ζ = 1/4*": [27, 28, 66, 98, 102, 120, 122, 144, 144, 158, 168, 169, 177, 193, 215, 227, 273, 381, 406, 449, 456], "ζ = 3/8*": [38, 38, 94, 94, 97, 121, 123, 142, 143, 160, 164, 166, 170, 193, 216, 227, 280, 397, 425, 450, 456], "ζ = 1/2": [42, 42, 91, 95, 109, 121, 123, 142, 142, 157, 161, 163, 171, 194, 216, 227, 283, 404, 432, 450, 456]}}, "density_of_states": {"bin_width_cm-1": 40, "percent_of_modes": [0, 6, 17, 23, 14, 11, 7, 5, 3, 6, 2, 2, 3, 1]}, "mean_frequency_cm-1": 207, "mean_frequency_by_element_cm-1": {"K": 130, "Co": 233, "F": 239}, "debye_temperature_of_the_mean_frequency_K": 397, "widest_gap_cm-1": 0, "zero_point_energy_meV_per_atom": 38.4, "vibrational_free_energy_meV_per_atom": {"50 K": 38, "100 K": 35, "200 K": 19, "298 K": -7, "600 K": -129, "1000 K": -350}, "vibrational_entropy_J_per_K_mol_atoms": {"50 K": 2.5, "100 K": 9.3, "200 K": 21.3, "298 K": 29.9, "600 K": 46.4, "1000 K": 58.9}, "isochoric_heat_capacity_J_per_K_mol_atoms": {"50 K": 5.9, "100 K": 13.8, "200 K": 20.4, "298 K": 22.6, "600 K": 24.3, "1000 K": 24.7}, "isochoric_specific_heat_at_298_K_J_per_g_K": 0.742, "mean_on_site_force_constant_N_per_m": {"K": 43, "Co": 229, "F": 81}, "rms_displacement_along_one_axis_at_298_K_Å": {"K": 0.125, "Co": 0.084, "F": 0.131}, "rms_displacement_along_one_axis_at_0_K_Å": {"K": 0.061, "Co": 0.041, "F": 0.071}, "rms_displacement_by_axis_at_298_K_Å": {"K": {"a": 0.132, "b": 0.134, "c": 0.113}, "Co": {"a": 0.079, "b": 0.078, "c": 0.091}, "F": {"a": 0.134, "b": 0.133, "c": 0.126}}}, "ground_state": {"method": "r²SCAN+U", "program": "dft", "energy_above_hull_meV_per_atom": 0, "magnetic_order": "antiferromagnetic"}, "notes_on_the_results": {"notes": ["For the interpolation, each force constant is shared among its pair's periodic images, with weights that fall as the seventh power of their distance, and the shares are then adjusted to meet Born and Huang's conditions of rotational invariance and zero stress. That leaves the modes at the superlattice's own wavevectors as they were calculated.", "No Born charges could be had, so the LO–TO splitting is left out near Γ, and the top of each band of modes may be too low. So may the highest frequency, and any gap between the bands may be too wide or not be real.", "The zone's boundary is listed only where a wave doubles the cell. The softest mode there has 36% of its kinetic energy on F, 32% on Co and 32% on K, and moves the atoms mostly along a.", "The spectrum has no gap wider than 6 cm⁻¹.", "The forces are those of its calculated antiferromagnetic order at 0 K.", "Its d or f orbitals are ordered, and how its modes split depends on which of their states the search found.", "The dispersion's lines are in the reciprocal axes of the conventional cell, and run from Γ up to the wave that doubles the primitive cell. A point with * is interpolated, which is least sure for the lowest branches, and can make a real mode imaginary, or an imaginary one real. Without the LO–TO splitting, its longitudinal modes may be too low at ζ = 0, and any interpolated point is less sure.", "The remaining notes are on the crystal's structure and ground state.", "The crystal's structure is within 0.1 Å of space group I4/mmm.", "The crystal's relaxation began in space group I4/mmm with 7 atoms in the primitive cell, and didn't keep that symmetry."]}, "run_times": {"this_property": ["r²SCAN+U single point, 26 runs (14 atoms, 48 k-points, spin-polarised): 32 to 62 s each on 4 vCPUs (AMD EPYC), summing to 21 min.", "r²SCAN+U single point, 65 runs (28 atoms, 24 k-points, spin-polarised): 29 to 58 s each on 16 vCPUs (AMD EPYC), summing to 43 min.", "PBEsol+U single point, 6 runs (14 atoms, spin-polarised): from 9 s (36 k-points, light settings) to 21 s (48 k-points) on 4 vCPUs (AMD EPYC), summing to 87 s.", "PBEsol+U search for the lowest filling of the orbitals, 3 runs (14 atoms, 15 k-points, spin-polarised, light settings): 9 to 60 s each on 4 vCPUs (AMD EPYC), summing to 2.0 min.", "PBEsol+U relaxation, 3 runs (14 atoms, spin-polarised): from 9 s (48 k-points, 2 steps) to 19 s (192 k-points, 2 steps) on 16 vCPUs (AMD EPYC), summing to 45 s.", "PBEsol+U single point with band energies, 2 runs (14 atoms, 192 k-points, spin-polarised): 26 s (bands at 133 k-points) and 26 s (bands at 51 k-points) on 16 vCPUs (AMD EPYC).", "PBEsol+U DFPT permittivity and Born charges with their ground state (14 atoms, 48 k-points, spin-polarised): 92 s on 16 vCPUs (AMD EPYC).", "phonopy, phonon spectrum and thermal properties from given force constants (7 atoms): 2 s on 4 vCPUs (AMD EPYC).", "phonopy, phonon spectrum and thermal properties from given force constants (7 atoms): 2 s on 1 vCPU (Intel Xeon).", "phonopy, phonon density of states from given force constants (7 atoms): 1 s on 1 vCPU (Intel Xeon).", "phonopy, phonon dispersion from given force constants (7 atoms): 1 s on 1 vCPU (Intel Xeon).", "Together these used 14 vCPU-hours."]}}